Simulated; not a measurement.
{"formula": "GaP", "space_group": "F-43m", "property": "the band gap in LAK, TASK, mTASK or HLE17, semilocal stand-ins for a hybrid", "method": {"name": "a meta-GGA made for gaps, starting from the crystal as relaxed in r²SCAN", "program": "VASP 6.6.1", "settings": {"functional": "HLE17"}, "run_in": "HLE17", "in_general": "Each meta-GGA is self-consistent on the ground state's structure and magnetic order, without spin–orbit coupling. In our tests against measured gaps, mean errors for s–p semiconductors and wide-gap insulators were: TASK +0.1 and −0.5 eV, mTASK +0.4 and +0.5, LAK −0.2 and −2.4, HLE17 −0.3 and −1.7, and r²SCAN −0.6 and −2.5. All were low for oxides with empty d shells, and TASK averaged −0.7 in oxides and fluorides. VASP gives the levels, and our own scripts find the band edges. Any check in GPAW calls Libxc through a wrapper of our own for LAK and HLE17, and makes some of its PAW files afresh.", "caveats": ["HLE17's authors scaled its exchange and correlation empirically, partly to match semiconductors' measured band gaps, and this crystal may have been among those used."]}, "structure": {"cell": {"a": 5.451}, "sites": [["Ga", "4a", 0, 0, 0], ["P", "4c", 0.25, 0.25, 0.25]], "relaxed_in": "r²SCAN", "starting_structure": "a measured one from the Crystallography Open Database"}, "values": {"band_gap_in_HLE17_in_eV": 2.14, "excess_of_the_least_direct_gap_over_the_band_gap_in_HLE17_in_eV": 0}, "notes_on_the_results": {"notes": ["Band gap in HLE17, by VASP, on the structure that r²SCAN gave: 2.14 eV, direct, at Γ.", "Band gap in r²SCAN itself, by our DFT code in the ground state: 1.84 eV, indirect, from Γ to a point near k = (0.85, 0, 0). Here k is in the reciprocal axes of the conventional cell."]}, "run_times": {"this_calculation": ["VASP, HLE17 ground state and band-edge search (2 atoms, 6×6×6 k-mesh): 1.7 min on 16 vCPUs (AMD EPYC)."]}}